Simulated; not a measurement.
{"formula": "TlPb2Ta3O10", "space_group": "P4/mmm", "property": "spin–orbit splittings at the band edges", "method": {"name": "r²SCAN with spin–orbit coupling", "program": "dft", "known_error": "In our tests on 11 semiconductors with no atom heavier than tellurium, r²SCAN's split-off energies were typically 5% under the measured ones (in Carrier and Wei, arXiv:cond-mat/0403409), while its gaps are usually too narrow, and its spin splittings have had only one test against measurement (Sakano et al., arXiv:1205.3005)."}, "notes": ["The bands, and so the gap, were made self-consistent with spin–orbit coupling, with no atom moved.", "The crystal has an inversion, which with time reversal keeps every level twofold, so no band's spins are split.", "The remaining notes are on the crystal's structure and ground state.", "The gap in r²SCAN is typically 20 to 30% too narrow, by our tests."], "values": {"r²SCAN_gap_without_the_coupling_eV": 2.4, "r²SCAN_gap_with_the_coupling_eV": 2.38, "valence_top_at": "X", "conduction_bottom_at": "Z", "valence_spin_splitting_meV": 0, "valence_spin_splitting_coefficient_α_eV_Å": 0, "conduction_spin_splitting_meV": 0, "conduction_spin_splitting_coefficient_α_eV_Å": 0}, "structure": {"cell": {"a": 3.936, "c": 15.293}, "sites": [["Tl", "1a", 0, 0, 0], ["Pb", "2g", 0, 0, 0.3523], ["Ta", "1d", 0.5, 0.5, 0.5], ["Ta", "2h", 0.5, 0.5, 0.2123], ["O", "2e", 0, 0.5, 0.5], ["O", "2h", 0.5, 0.5, 0.0964], ["O", "2h", 0.5, 0.5, 0.3702], ["O", "4i", 0, 0.5, 0.2374]], "relaxed_in": "r²SCAN", "starting_structure": "a calculated one, made by putting other elements into a structure from the Materials Project or the Crystallography Open Database and relaxing it with the learned potential PET-OMat"}, "ground_state": {"method": "r²SCAN", "program": "dft", "energy_above_hull_meV_per_atom": 51, "magnetic_order": "none"}, "notes_on_the_results": {"notes": ["Without the coupling, the conduction edge at Z has three levels within 222 meV. With it, the second pair of levels there lies 195 meV higher than the first, and the third 196 meV higher. The closest fit to one threefold level has a split-off energy of 1.6 meV. That doesn't count as a value, since the fit misses one of the levels by 18 meV.", "Without the coupling, the valence edge isn't a threefold level that lies clear of the other bands, so it gets no split-off energy."]}, "run_times": {"this_property": ["r²SCAN+SOC single point with band energies (16 atoms, 36 k-points, with a search for the band edges over many further k-points): 21 s on 16 vCPUs (Intel Xeon)."]}}